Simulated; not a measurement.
{"formula": "CsCuUSe3", "space_group": "Cmcm", "property": "surface energy and band edges", "of": {"face": "(0 1 0)", "termination": "Cs, with 2 Se at 2.20 Å beneath it as cut"}, "method": {"name": "r²SCAN+rVV10 on a slab, with HSE06 for the band edges that are marked so", "program": "dft", "known_error": "Magnets with a gap are untested, and on ten faces of other crystals ionisation energies were on average 0.8 eV too low in r²SCAN and 0.4 eV off in HSE06, and up to 1.7 and 1.1 too low."}, "notes": ["The slab was started in the crystal's magnetic order, and no other was tried at the face.", "Its f electrons can settle in other orbitals than the crystal's, which isn't checked directly. In our tests that moved a metal's surface energy by about 0.1 J/m², and made an oxide's far too high.", "The moments are sizes, for each element's outermost atoms, however deep those lie. Each is within a sphere whose radius is about 0.4 of its atom's shortest bond, so a change in that bond at the face changes the value by that alone.", "The cut isn't flat, but goes round some atoms.", "The cut breaks 18.1 Cs–Se (3.58 to 3.84 Å) bonds per nm², for the two new faces together.", "The slab's atoms weren't shaken in DFT, so any distortion that orders the orbitals at the face may have been missed. In our tests with a U on six faces whose ions have a choice of orbitals, shaking lowered two surface energies, by 12 and 23%.", "The slab is bare and stoichiometric. A learned potential (PET-OMat) chose its cut and starting positions, from which r²SCAN+rVV10 relaxed it, with its middle held. A reconstruction may have been missed.", "The remaining notes are on the crystal's structure and ground state.", "A partly filled 5f shell has several states in r²SCAN, and a calculation can end in one that is up to 0.1 eV per atom above the lowest, with another gap and another ranking of the magnetic orders.", "The ground state's moments on uranium are the spins alone, without the orbital moments that spin–orbit coupling brings. The real moments on uranium, and their order, may be quite different, or they may vanish.", "r²SCAN puts the filled 5f levels of uranium too high and the empty ones too low, so the real gap may be much wider than r²SCAN's.", "With spin–orbit coupling a gap in r²SCAN+rVV10 is usually too narrow, so it needn't be nearer the real one than the gap without.", "r²SCAN+rVV10 can choose the wrong magnetic order, or give one to a crystal that really has none."], "caution": "Some of these results are doubtful; see the notes after them.", "structure": {"cell": {"a": 4.11, "b": 15.735, "c": 10.737}, "sites": [["Cs", "4c", 0, 0.259, 0.25], ["Cu", "4c", 0, 0.5358, 0.25], ["U", "4a", 0, 0, 0], ["Se", "4c", 0, 0.9456, 0.25], ["Se", "8f", 0, 0.3808, 0.5603]], "relaxed_in": "r²SCAN+rVV10", "starting_structure": "a measured one from the Crystallography Open Database", "slab": {"atoms": 36, "thickness_A": 23.6, "surface_cell": {"a": 4.11, "b": 10.74, "gamma": 90.0}}}, "values": {"surface_energy_J_per_m2": 0.41, "ionisation_energy_eV": 2.16, "electron_affinity_eV": 1.72, "ionisation_energy_hse06_eV": 3.18, "electron_affinity_hse06_eV": 1.08, "tensile_surface_stress_averaged_over_directions_N_per_m": 0.0, "outer_atoms_move_out_from_slab_middle_A": {"Cs": -0.33}, "moment_within_spheres_of_topmost_atoms_μB": {"U": 2.0}, "their_moment_within_spheres_in_the_crystal_μB": {"U": 2.01}}, "ground_state": {"method": "r²SCAN+rVV10", "program": "dft", "energy_above_hull_meV_per_atom": 0, "magnetic_order": "ferromagnetic", "kind_of_order_is_decided_in_this_method": false}, "notes_on_the_results": {"notes": ["Those differ slightly, which adds to the error of any difference between the runs, and can by itself fail a check.", "The values leave out spin–orbit coupling, which takes the crystal's gap from 0.44 to 0.31 eV, and can move both band edges.", "Another cut of this face gives 0.49 J/m².", "The remaining notes are on the crystal's structure and ground state.", "The magnetic order is undecided, since the lowest states are too close to rank with confidence."]}, "run_times": {"this_property": ["The learned potential PET-OMat, first guess at the structure, which DFT may not use (12 atoms): 9 s on 4 vCPUs (AMD EPYC).", "The learned potential PET-OMat, screening and relaxations of candidate slabs, 3 runs (at most 96 atoms): from 27 s (1 face) to 5.3 min (14 faces) on 16 vCPUs, summing to 6.4 min.", "r²SCAN+rVV10 relaxation in a fixed cell, 10 runs (spin-polarised, cell with vacuum): from 47 s (36 atoms, 18 k-points, 2 steps) to 4.6 min (48 atoms, 27 k-points, 5 steps) on 16 vCPUs, summing to 20 min.", "r²SCAN+rVV10 single point, 18 runs (spin-polarised): from 15 s (12 atoms, 105 k-points) to 17 min (24 atoms, 98 k-points, cell with vacuum) on 16 vCPUs, summing to 49 min.", "r²SCAN+rVV10 single point with band energies, 3 runs (spin-polarised): from 10 s (12 atoms, 81 k-points, bands at 1 k-point) to 89 s (36 atoms, 21 k-points, bands at 21 k-points, cell with vacuum) on 16 vCPUs (AMD EPYC), summing to 2.9 min.", "r²SCAN+rVV10 single point with band energies (12 atoms, 24 k-points, bands at 1 k-point, spin-polarised): 60 s on 4 vCPUs (Intel Xeon).", "HSE06 single point with band energies, 2 runs (12 atoms, 24 k-points, bands at 2 k-points, spin-polarised): 14 to 23 min each on 16 vCPUs (AMD EPYC).", "PBEsol+U single point, 2 runs (12 atoms, 10 k-points, spin-polarised): 12 s to 3.4 min each on 4 vCPUs (AMD EPYC).", "PBEsol+U search for the lowest filling of the orbitals (12 atoms, 10 k-points, spin-polarised, light settings): 4.6 min on 4 vCPUs (AMD EPYC).", "r²SCAN+rVV10 single point (24 atoms, 8 k-points, spin-polarised, cell with vacuum): 1.8 min on 16 vCPUs (AMD EPYC).", "r²SCAN+rVV10 single point, 3 runs (spin-polarised, cell with vacuum): from 27 min (72 atoms, 4 k-points) to 3.0 h (108 atoms, 24 k-points) on 32 vCPUs (Intel Xeon), summing to 4.2 h.", "HSE06 single point, 2 runs (spin-polarised, cell with vacuum): 94 min (12 atoms, 15 k-points) and 4.5 h (24 atoms, 8 k-points) on 16 vCPUs (AMD EPYC).", "HSE06 single point, unfinished, 2 runs (24 atoms, spin-polarised, cell with vacuum): 5.0 h (8 k-points) and 5.0 h (10 k-points) on 16 vCPUs (AMD EPYC).", "r²SCAN+rVV10 relaxation in a fixed cell, 3 runs (spin-polarised, cell with vacuum): from 42 min (72 atoms, 12 k-points, 3 steps) to 2.3 h (108 atoms, 12 k-points, 5 steps) on 32 vCPUs (Intel Xeon), summing to 4.3 h.", "r²SCAN+rVV10 single point with band energies (108 atoms, 24 k-points, bands at 12 k-points, spin-polarised, cell with vacuum): 3.2 h on 32 vCPUs (Intel Xeon).", "HSE06 single point, with its SCF unconverged, 2 runs (72 atoms, 4 k-points, spin-polarised, cell with vacuum): 98 min to 1.9 h each on 32 vCPUs (Intel Xeon).", "Together these used 778 vCPU-hours.", "These runs were for 5 cuts of its faces together."]}}